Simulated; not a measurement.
{"formula": "Cr3Fe3SiAs2", "space_group": "P-62m", "property": "altermagnetism and spin splitting", "method": {"name": "r²SCAN", "program": "dft", "known_error": "Its classing of a given order agreed with a second analysis for all 137 antiferromagnets in our tests, so it is as sure as the calculated order and structure."}, "notes": ["The remaining notes are on the crystal's structure and ground state.", "r²SCAN puts the magnetic metals Cr, Fe and Co too low in energy beside many of their compounds, so one that has been made can seem unstable, most of all where that element is among its competing phases.", "r²SCAN can give a metal moments that are too large, or that the real one lacks, and can choose the wrong order.", "r²SCAN's large moments on Cr made several metals' volumes over 5% too large in our tests."], "caution": "The crystal's structure or ground state is in some doubt; see the notes after the results.", "values": {"is_altermagnet": false, "largest_spin_moment_within_a_sphere_μB": 2.88}, "structure": {"cell": {"a": 6.233, "c": 3.543}, "sites": [["Cr", "3f", 0.3958, 0, 0], ["Fe", "3g", 0.7557, 0, 0.5], ["Si", "1a", 0, 0, 0], ["As", "2d", "1/3", "2/3", 0.5]], "relaxed_in": "r²SCAN", "starting_structure": "a calculated one from the Materials Project"}, "ground_state": {"method": "r²SCAN", "program": "dft", "energy_above_hull_meV_per_atom": 103, "magnetic_order": "antiferromagnetic"}, "notes_on_the_results": {"notes": ["In the calculated order, spins are parallel out to 2.79 Å, and opposed in 2/3 of the Cr–Fe pairs at 2.86 Å and in 2/3 of the Cr–Cr pairs at 3.31 Å. The real crystal's pattern can be another.", "It isn't an altermagnet, since a translation takes one spin's atoms to the other's, which makes the two spins' bands the same at every k-point. None of the orders that were searched is one.", "The remaining notes are on the crystal's structure and ground state.", "A non-collinear magnetic order, of which none was calculated, is likely to be lower.", "In its magnetic order, a distortion strains the crystal by up to 0.4% and shifts atoms by up to 0.07 Å, which is averaged out in the structure that is given."]}}